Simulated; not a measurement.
{"film": "amorphous ZrSiO₄", "guest": "Rh", "charge": "0", "method": "Plane-wave PAW DFT in our DFT code, at Γ, in fixed periodic cells with one added atom of the guest. Many starts were proposed by a learned potential, and r²SCAN found every structure here, with a cutoff of 330 eV, coarse grids and a held total spin. Energies are single points at those structures, with a free spin and the program's search for lower electronic states, in r²SCAN, r²SCAN+rVV10 and PBEsol at 570 eV, and in HSE06 and DD-PBE0 at 510 eV. (The cutoffs are smooth, and the program's warnings quote their upper ends, 10% higher.) Another method may prefer another site, spin or path than r²SCAN's. DD-PBE0 is PBE0 with 1/ε∞ of exact exchange, here 0.3. A full shell with a wide gap was tested for a magnetic state only in r²SCAN. There is no spin–orbit coupling, and no thermal or zero-point term. A cell's highest filled and lowest empty Kohn–Sham levels are given where they lie at the guest, shifted for its images, which can put them outside the gap.", "cells": "The film is modelled by 6 periodic cells, with no surface, which were chosen from 8 for a low energy, a wide gap and few dangling bonds. First the learned potential PET-MAD-S 1.6 quenched them from the melt at a median rate of about 70 K/ps, with springs to keep hot anions from pairing. r²SCAN, in an earlier build of our DFT code, then aged each by keeping whichever of over 100 local disturbances lowered it, and r²SCAN+rVV10 relaxed it to zero stress. This record uses 2 of them.", "check_against_measurements": "This film and charge haven't been checked. In the method's main check, which it missed, singly charged ions' barriers in SiO₂ and As₂Se₃ were about a quarter too low. Six looser comparisons were from 56% too low to 31% too high, and four disputed or doubtful measurements were missed by factors of 2 to 9.", "known_errors": "Cells' barriers scatter by a median 21% of their mean. A missed chain leaves a barrier too high, and a missed site too low. Searched twice as hard from another seed, 11 barriers under 2.8 eV moved by a mean of 7% (37% at worst). Higher ones are usually too high: 11 moved by a mean of 12% (39% at worst), mostly downwards. The RPA, at r²SCAN's structures, differed from 113 full shells' barriers by a mean of 4%, and VASP's r²SCAN from 14 barriers by 1%. In cells four times as large, 9 barriers at charge +1 moved by a mean of 1.4%, and 3 other saddles weren't found again. Real films have rarer and deeper traps, and other defects, than a few small cells do.", "film_alone": {"atoms_in_a_cell": {"O": 72, "Si": 18, "Zr": 18}, "density_g_per_cm3": 3.84, "r²SCAN_permittivity_at_Γ_as_a_median_of_three_cells": {"static": 10.43, "optical": 3.29}, "gap_at_Γ_eV": {"r²SCAN": 4.34, "r²SCAN+rVV10": 4.32, "PBEsol": 3.81, "HSE06": 5.51, "DD-PBE0": 6.78}}, "definitions": "A cell's barrier is the highest top on the lowest chain of hops found that takes the guest from its lowest site to a site at least 10 Å away, and counts from the lowest site. The search, in r²SCAN, pulled the guest from the low sites in many directions, ran elastic bands between some of them, converged the saddles that mattered, and relaxed to both sides of each. The other methods were run only at the first site and r²SCAN's one or two highest tops, so they can miss their own highest. It's that atom's own barrier, with no field and no other defect. The charge is the whole cell's, and the barrier has no correction for its images. The film's strain energy is that of its atoms as they stand, with the guest taken away, over the untouched film. Its lasting change compares the last site with the first, each emptied and relaxed. Two of the film's atoms count as bonded up to 0.33 Å over their covalent radii's sum, unless both are Si, Ge, B or P and they share two or more N, O or C neighbours. A bond is listed as broken or made only if their distance also changes by over 0.5 Å, and a metal's contacts with metals, Si or Ge aren't listed.", "this_charge's_mean_energy_over_the_stablest_at_mid-gap_eV": {"r²SCAN": 0.65, "HSE06": 0.93}, "mean_barrier_eV": {"r²SCAN": 1.44, "r²SCAN+rVV10": 1.47, "PBEsol": 1.89, "HSE06": 1.41, "DD-PBE0": 1.39}, "methods_spread_percent_of_r²SCAN's": 35, "methods_agree_on_the_cells'_order": true, "rates": {"about": "log₁₀ of the rate a second of such a move, from each method's mean barrier, with an assumed prefactor of 10¹³ a second, no field, and the film and the charge unchanged. An error of 0.2 eV is 1.5 powers of ten at 400 °C.", "100 °C": {"r²SCAN": -6.4, "r²SCAN+rVV10": -6.9, "PBEsol": -12.5, "HSE06": -6.0, "DD-PBE0": -5.8, "r²SCAN's_slowest_and_fastest_cells": [-10.9, -2.1]}, "400 °C": {"r²SCAN": 2.2, "r²SCAN+rVV10": 2.0, "PBEsol": -1.2, "HSE06": 2.4, "DD-PBE0": 2.6, "r²SCAN's_slowest_and_fastest_cells": [-0.2, 4.6]}}, "by_cell": {"cell 1": {"search": "358 pulls and 18 bands met 130 sites and 37 converged saddles, in 12,795 force calls, of which the last 4,131 gained little or nothing. It had gone on from a lower site that was found after it first ended.", "barrier_eV": {"r²SCAN": 1.77, "r²SCAN+rVV10": 1.76, "PBEsol": 2.34, "HSE06": 1.8, "DD-PBE0": 1.78}, "r²SCAN": {"lowest_site": {"film's_bonds_changed": {"broken": {"Zr–O": 1}, "made": {"Zr–O": 2}}, "neighbours_Å": "O 1.96, O 2.10, O 2.22, Zr 2.53", "guest's_Bader_charge_e": 0.21, "cell's_moment_μB": 1.0, "guest's_Hirshfeld_moment_μB": 0.8, "highest_filled_level": {"over_the_film's_valence_edge_eV": 1.79, "share_on_the_guest": 0.6}, "lowest_empty_level": {"over_the_film's_valence_edge_eV": 3.6, "share_on_the_guest": 0.67}, "film's_strain_energy_eV": 2.06, "atoms_within_3.6_Å_of_the_guest_xyz": "O 0.13 1.59 -1.13; O -0.16 -1.61 1.33; O 1.94 -0.17 1.07; Zr -1.86 -0.21 1.70; O -0.51 -1.85 -2.04; Zr -0.92 -2.68 -0.29; Zr 0.35 2.89 0.38; Zr 1.97 -2.18 1.35; O -2.74 -1.80 0.53; O -3.38 0.68 0.47; O -2.66 1.10 -2.01; Si 3.17 0.81 1.26"}, "highest_top": {"distance_from_the_lowest_site_Å": 5.0, "film's_bonds_changed_since_then": {"broken": {"Zr–O": 2}, "made": {"Zr–O": 4}}, "neighbours_Å": "O 2.18, O 2.51, O 2.63", "guest's_Bader_charge_e": 0.3, "cell's_moment_μB": 1.0, "guest's_Hirshfeld_moment_μB": 1.28, "highest_filled_level": {"over_the_film's_valence_edge_eV": 3.64, "share_on_the_guest": 0.59}, "film's_strain_energy_eV": 0.42, "atoms_within_3.6_Å_of_the_guest_xyz": "O 0.61 -1.59 -1.35; O 1.38 1.18 -1.73; O -1.89 1.51 1.04; O 1.77 -0.31 2.57; Si 1.28 -2.84 -0.55; O 0.16 -3.25 0.55; O -0.29 1.31 3.11; O -3.24 0.23 -0.99; Si 2.75 1.74 -1.09; O -0.31 0.11 -3.46; Si 0.46 -0.10 3.49; Si 0.82 1.18 -3.27"}, "hops": [{"top_eV": 1.37, "neighbours_at_the_top_Å": "O 2.12, O 2.21, O 2.29, O 2.49, Zr 2.56, Zr 2.75", "next_site_eV": 0.16, "neighbours_there_Å": "O 2.06, O 2.07, O 2.43, O 2.64", "guest_moves_Å": 1.4, "film's_largest_move_Å": 1.7, "lesser_sites_passed": 1}, {"top_eV": 1.09, "neighbours_at_the_top_Å": "O 2.19, O 2.22, O 2.30, O 2.45, Zr 2.47, Zr 2.73", "next_site_eV": 0.35, "neighbours_there_Å": "O 2.10, O 2.28, O 2.30, Zr 2.56, O 2.61", "guest_moves_Å": 3.0, "film's_largest_move_Å": 0.9, "lesser_sites_passed": 1}, {"top_eV": 1.54, "neighbours_at_the_top_Å": "O 2.23, O 2.25, Si 2.27", "next_site_eV": 0.58, "neighbours_there_Å": "O 2.03, O 2.06, O 2.41", "guest_moves_Å": 5.9, "film's_largest_move_Å": 1.1, "lesser_sites_passed": 13}, {"top_eV": 1.68, "neighbours_at_the_top_Å": "O 2.27, O 2.31, O 2.37, Zr 2.50, O 2.55, Zr 2.86", "next_site_eV": 0.76, "neighbours_there_Å": "O 2.11, O 2.25, O 2.38", "guest_moves_Å": 5.2, "film's_largest_move_Å": 0.5, "lesser_sites_passed": 4}, {"top_eV": 1.77, "neighbours_at_the_top_Å": "O 2.18, O 2.51, O 2.63", "next_site_eV": 0.77, "neighbours_there_Å": "O 2.11, O 2.27, O 2.30, Zr 2.60", "guest_moves_Å": 3.1, "film's_largest_move_Å": 0.7, "lesser_sites_passed": 1}, {"top_eV": 1.67, "neighbours_at_the_top_Å": "O 2.10, O 2.25, O 2.65, Zr 2.66", "next_site_eV": 0.49, "neighbours_there_Å": "O 2.00, O 2.08, O 2.34, Zr 2.71", "guest_moves_Å": 6.3, "film's_largest_move_Å": 0.8, "lesser_sites_passed": 5}], "film's_bonds_changed_at_the_end": {"broken": {"Zr–O": 2}, "made": {"Zr–O": 3}}, "lasting_change_in_the_film_eV": -0.72}}, "cell 2": {"search": "299 pulls and 32 bands met 88 sites and 21 converged saddles, in 8,759 force calls, of which the last 3,829 gained little or nothing.", "barrier_eV": {"r²SCAN": 1.12, "r²SCAN+rVV10": 1.17, "PBEsol": 1.45, "HSE06": 1.01, "DD-PBE0": 1.01}, "r²SCAN": {"lowest_site": {"film's_bonds_changed": "none", "neighbours_Å": "O 2.10, O 2.14, O 2.22, Zr 2.44, O 2.57", "guest's_Bader_charge_e": 0.28, "cell's_moment_μB": 1.0, "guest's_Hirshfeld_moment_μB": 0.8, "highest_filled_level": {"over_the_film's_valence_edge_eV": 2.05, "share_on_the_guest": 0.63}, "lowest_empty_level": {"over_the_film's_valence_edge_eV": 3.86, "share_on_the_guest": 0.57}, "film's_strain_energy_eV": 0.79, "atoms_within_3.6_Å_of_the_guest_xyz": "O 0.04 -1.50 -1.46; O -0.27 1.71 1.25; O -1.96 -0.95 0.41; Zr 0.88 0.36 -2.25; O 1.74 1.75 -0.71; Si -2.75 -0.66 -1.04; O 2.28 0.94 1.90; Zr 0.38 0.84 3.00; O -2.48 0.74 -1.82; Zr 1.77 -2.50 -0.82; O -1.38 0.04 2.87; Si -1.55 2.68 0.87; Si -2.34 -0.91 2.03; Si 2.55 1.95 0.69; O 2.98 -1.36 0.29; O 0.74 -3.30 0.65; O 1.20 -0.94 3.12; O 2.39 -0.88 -2.39; O -1.08 3.35 -0.56"}, "highest_top": {"distance_from_the_lowest_site_Å": 7.5, "film's_bonds_changed_since_then": "none", "neighbours_Å": "O 2.38, Zr 2.42, O 2.51, O 2.56", "guest's_Bader_charge_e": 0.3, "cell's_moment_μB": 1.0, "guest's_Hirshfeld_moment_μB": 0.98, "highest_filled_level": {"over_the_film's_valence_edge_eV": 2.23, "share_on_the_guest": 0.86}, "lowest_empty_level": {"over_the_film's_valence_edge_eV": 4.01, "share_on_the_guest": 0.8}, "film's_strain_energy_eV": 0.74, "atoms_within_3.6_Å_of_the_guest_xyz": "O 2.21 0.38 0.79; Zr 2.11 -0.47 -1.10; O 1.12 -2.24 -0.07; O -0.05 2.56 -0.07; O -1.64 -1.08 -1.85; O 0.75 -1.34 2.49; O 1.71 1.11 -2.25; O -1.06 1.70 -2.28; O -2.55 1.65 -0.22; Si -1.41 2.58 -0.91; Si 1.16 -2.56 1.53; Zr -3.13 0.22 -1.46; Si 0.41 1.64 -3.03"}, "hops": [{"top_eV": 0.89, "neighbours_at_the_top_Å": "O 2.31, O 2.32, O 2.39, O 2.48, O 2.63, Zr 2.79, Zr 2.81", "next_site_eV": 0.64, "neighbours_there_Å": "O 2.15, O 2.27, O 2.29, O 2.42, Zr 2.74", "guest_moves_Å": 1.6, "film's_largest_move_Å": 0.3}, {"top_eV": 0.89, "neighbours_at_the_top_Å": "O 2.07, O 2.10, O 2.60, O 2.60", "next_site_eV": 0.49, "neighbours_there_Å": "O 2.06, O 2.06, O 2.52, Zr 2.65", "guest_moves_Å": 1.1, "film's_largest_move_Å": 0.4}, {"top_eV": 1.09, "neighbours_at_the_top_Å": "O 2.07, O 2.13, O 2.30, O 2.47, Zr 2.56", "next_site_eV": 0.11, "neighbours_there_Å": "O 2.08, O 2.12, O 2.39, Zr 2.69", "guest_moves_Å": 3.1, "film's_largest_move_Å": 0.3, "lesser_sites_passed": 3}, {"top_eV": 1.1, "neighbours_at_the_top_Å": "O 2.12, O 2.15, O 2.25, O 2.39, Zr 2.64, Zr 2.64", "next_site_eV": 0.39, "neighbours_there_Å": "O 2.06, O 2.08, O 2.39, Zr 2.62", "guest_moves_Å": 3.2, "film's_largest_move_Å": 0.5, "lesser_sites_passed": 1}, {"top_eV": 1.12, "neighbours_at_the_top_Å": "O 2.38, Zr 2.42, O 2.51, O 2.56", "next_site_eV": 0.68, "neighbours_there_Å": "O 2.05, O 2.10, O 2.42, Zr 2.68, Zr 2.68", "guest_moves_Å": 3.3, "film's_largest_move_Å": 0.6, "lesser_sites_passed": 1}, {"top_eV": 1.02, "neighbours_at_the_top_Å": "O 2.24, O 2.49, Zr 2.50, O 2.56", "next_site_eV": 0.84, "neighbours_there_Å": "O 2.17, O 2.30, O 2.63, Zr 2.63", "guest_moves_Å": 2.4, "film's_largest_move_Å": 0.6, "lesser_sites_passed": 1}], "film's_bonds_changed_at_the_end": {"broken": {"Zr–O": 2}}, "lasting_change_in_the_film_eV": 0.0}}}, "run_times": ["further relaxations at one charge, in r²SCAN at the searches' cutoff, in our DFT code, 2 runs (109 atoms): 133 to 155 s each on one H100.", "a stretch of the search for hops, in r²SCAN at the searches' cutoff, in our DFT code, 3 runs (109 atoms): 1,072 to 2,438 s each on one H100.", "bands that could complete a lower chain, in r²SCAN at the searches' cutoff, in our DFT code, 2 runs (109 atoms): 73 to 95 s each on one H100.", "relaxations of the film with the guest taken out, in r²SCAN at the searches' cutoff, in our DFT code, 3 runs (108 atoms): 137 to 215 s each on 4 vCPUs (AMD EPYC 9755).", "single points in r²SCAN, with the search for lower states, in our DFT code, 7 runs (108 to 109 atoms): 90 to 706 s each on 8 vCPUs (AMD EPYC 9755).", "single points in r²SCAN, then r²SCAN+rVV10, then PBEsol, with the search for lower states, in our DFT code, 6 runs (109 atoms): 189 to 309 s each on 8 vCPUs (AMD EPYC 9755).", "single points in HSE06, then DD-PBE0, with the search for lower states, in our DFT code, 6 runs (109 atoms): 29 to 57 s each on one H100."]}